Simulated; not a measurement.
{"formula": "AgCrSnSe4", "space_group": "Imma", "property": "effective masses", "method": {"name": "r²SCAN without spin–orbit coupling or phonons, as the bare bands' conductivity masses, averaged over each edge's carriers at 300 K", "program": "The DFT code and BoltzTraP2 26.3.1", "known_error": "We have no test on magnets, whose masses depend strongly on the functional."}, "notes": ["A carrier's mass is the harmonic mean over directions.", "The distance to the next band is the least at one k-point, among the states within 0.1 eV of the edge.", "Spin–orbit coupling on its heavy atoms can change the masses markedly.", "The moments are held in their order, which a real crystal may have lost at 300 K. Another order, even of nearly the same energy, can halve or double a heavy mass.", "The remaining notes are on the crystal's structure and ground state.", "r²SCAN can choose the wrong magnetic order, or give one to a crystal that really has none."], "caution": "Some of these results are doubtful; see the notes after them.", "structure": {"cell": {"a": 7.699, "b": 7.929, "c": 10.952}, "sites": [["Ag", "4e", 0, 0.25, 0.641], ["Cr", "4c", 0.25, 0.25, 0.25], ["Sn", "4a", 0, 0, 0], ["Se", "8h", 0, 0.0345, 0.2451], ["Se", "8i", 0.2421, 0.25, 0.0158]], "relaxed_in": "r²SCAN", "starting_structure": "a calculated one from the Materials Project"}, "values": {"electron_mass_mₑ": 0.2, "electron_masses_by_direction_mₑ": {"along c": 0.14, "along a": 0.18, "along b": 0.37}, "electron_density_of_states_mass_mₑ": 0.19, "effective_density_of_conduction_states_at_300_K_per_cm3": 2.1e+18, "distance_to_the_next_conduction_band_of_its_spin_eV": 0.08, "hole_mass_mₑ": 0.86, "hole_masses_by_direction_mₑ": {"along c": 0.66, "along a": 0.77, "along b": 1.4}, "hole_density_of_states_mass_mₑ": 2.1, "effective_density_of_valence_states_at_300_K_per_cm3": 7.8e+19, "distance_to_the_next_valence_band_of_its_spin_eV": 0.0}, "ground_state": {"method": "r²SCAN", "program": "dft", "energy_above_hull_meV_per_atom": 0, "magnetic_order": "antiferromagnetic"}, "notes_on_the_results": {"notes": ["The gap of these bands, 0.36 eV, is well under HSE06's, 0.64, but HSE06 can overstate the gaps of such compounds, so either may be the nearer.", "The real crystal may be a metal, without these band edges.", "The magnetic cell is twice as large as the crystal's primitive cell. That folds the bands, so the next band can be the same one, brought from another wavevector.", "The remaining notes are on the crystal's structure and ground state.", "The ground state's band edges weren't searched for again with spin–orbit coupling, so its gap with that may be too wide.", "Without a U, the gap in r²SCAN of a compound with moments on an open d shell can be several times too narrow."]}, "run_times": {"this_property": ["r²SCAN single point with band energies, 8 runs (28 atoms, 150 k-points, spin-polarised): from 56 s (bands at 24 k-points) to 3.2 min (bands at 138 k-points) on 16 vCPUs (AMD EPYC), summing to 21 min.", "BoltzTraP2, band interpolation and Boltzmann transport (28 atoms, 14 bands, 647 irreducible k-points): 15 s on 4 vCPUs (AMD EPYC).", "Together these used 5.5 vCPU-hours."]}}